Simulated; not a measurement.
{"formula": "MgH10As4O16", "space_group": "P-1", "property": "spin–orbit splittings at the band edges", "method": {"name": "r²SCAN with spin–orbit coupling", "program": "dft", "known_error": "In our tests on 11 semiconductors with no atom heavier than tellurium, r²SCAN's split-off energies were typically 5% under the measured ones (in Carrier and Wei, arXiv:cond-mat/0403409), while its gaps are usually too narrow, and its spin splittings have had only one test against measurement (Sakano et al., arXiv:1205.3005)."}, "notes": ["The bands, and so the gap, were made self-consistent with spin–orbit coupling, with no atom moved.", "The crystal has an inversion, which with time reversal keeps every level twofold, so no band's spins are split.", "Coordinates of k are in the reciprocal axes of the conventional cell.", "The remaining notes are on the crystal's structure and ground state.", "The gap in r²SCAN+rVV10 is typically 20 to 30% too narrow, by our tests."], "structure": {"cell": {"a": 5.435, "b": 7.276, "c": 8.24, "alpha": 99.81, "beta": 99.02, "gamma": 92.8}, "sites": [["Mg", "1a", 0, 0, 0], ["H", "2i", 0.0072, 0.3637, 0.2382], ["H", "2i", 0.2122, 0.137, 0.5597], ["H", "2i", 0.3517, 0.3232, 0.9556], ["H", "2i", 0.3851, 0.907, 0.2694], ["H", "2i", 0.4159, 0.4217, 0.3571], ["As", "2i", 0.0413, 0.3226, 0.7439], ["As", "2i", 0.4218, 0.8292, 0.7764], ["O", "2i", 0.0899, 0.2308, 0.546], ["O", "2i", 0.138, 0.8157, 0.8258], ["O", "2i", 0.1156, 0.8322, 0.1779], ["O", "2i", 0.1205, 0.4878, 0.2787], ["O", "2i", 0.3195, 0.405, 0.8688], ["O", "2i", 0.3399, 0.1597, 0.0675], ["O", "2i", 0.4298, 0.6419, 0.6195], ["O", "2i", 0.4455, 0.0239, 0.6841]], "relaxed_in": "r²SCAN+rVV10", "starting_structure": "a calculated one from the Open Quantum Materials Database"}, "values": {"r²SCAN_gap_without_the_coupling_eV": 4.71, "r²SCAN_gap_with_the_coupling_eV": 4.72, "valence_top_at": "near k = (0.04, 0.54, −0.33)", "conduction_bottom_at": "Γ", "valence_spin_splitting_meV": 0, "valence_spin_splitting_coefficient_α_eV_Å": 0, "conduction_spin_splitting_meV": 0, "conduction_spin_splitting_coefficient_α_eV_Å": 0}, "ground_state": {"method": "r²SCAN+rVV10", "program": "dft", "energy_above_hull_meV_per_atom": 10, "magnetic_order": "none"}, "notes_on_the_results": {"notes": ["Without the coupling, neither edge is a threefold level that lies clear of the other bands, so no split-off energy is given."]}, "run_times": {"this_property": ["r²SCAN single point, 2 runs (31 atoms): 10 s (40 k-points) and 22 s (140 k-points) on 16 vCPUs (Intel Xeon).", "r²SCAN single point with band energies, 2 runs (31 atoms, 40 k-points): 13 s (bands at 30 k-points) and 28 s (bands at 129 k-points) on 16 vCPUs (Intel Xeon).", "r²SCAN+SOC single point with band energies (31 atoms, 40 k-points, with a search for the band edges over many further k-points): 31 s on 16 vCPUs (Intel Xeon).", "Together these used 28 vCPU-minutes."]}}